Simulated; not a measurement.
{"formula": "BaCuPd2F8", "space_group": "P-1", "property": "altermagnetism and spin splitting", "method": {"name": "r²SCAN+U (U = 3 eV on Cu)", "program": "dft", "known_error": "Its classing of a given order agreed with a second analysis for all 137 antiferromagnets in our tests, so it is as sure as the calculated order and structure."}, "notes": ["The remaining notes are on the crystal's structure and ground state.", "In our tests on five chlorides and bromides, the gap in r²SCAN with a U was up to 1.5 eV too narrow. We have tested no fluoride, whose gap may be several eV too narrow.", "r²SCAN+U can choose the wrong magnetic order, or give one to a crystal that really has none.", "Where Cu is beyond divalent, the gap and the moments can be false: r²SCAN with a U gave both to LaCuO₃, whose films are paramagnetic metals (Wang et al., arXiv:2504.07369, 2025)."], "values": {"is_altermagnet": false, "largest_spin_moment_within_a_sphere_μB": 0.78}, "structure": {"cell": {"a": 4.509, "b": 5.116, "c": 7.894, "alpha": 81.09, "beta": 93.41, "gamma": 85.85}, "sites": [["Ba", "1a", 0, 0, 0], ["Cu", "1b", 0, 0, 0.5], ["Pd", "2i", 0.4505, 0.4663, 0.2874], ["F", "2i", 0.1289, 0.7339, 0.3123], ["F", "2i", 0.202, 0.7951, 0.7257], ["F", "2i", 0.319, 0.2174, 0.4801], ["F", "2i", 0.4442, 0.2804, 0.911]], "relaxed_in": "r²SCAN+U (U = 3 eV on Cu)", "starting_structure": "a calculated one from the Alexandria database"}, "ground_state": {"method": "r²SCAN+U", "program": "dft", "energy_above_hull_meV_per_atom": 65, "magnetic_order": "antiferromagnetic"}, "notes_on_the_results": {"notes": ["In the calculated order, spins are parallel out to 4.51 Å, and opposed in all of the Cu–Cu pairs at 5.12 Å and in all at 6.57 Å. The real crystal's pattern can be another.", "It isn't an altermagnet, since a translation takes one spin's atoms to the other's, which makes the two spins' bands the same at every k-point. None of the orders that were searched is one."]}}